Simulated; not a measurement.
{"formula": "Bi2WO6", "space_group": "Aea2", "property": "electric field gradients and quadrupole couplings", "method": {"name": "r²SCAN", "program": "dft", "known_error": "In our tests on 74 crystals, 83 quadrupole couplings of various elements lay typically 10% from the measured ones, and within 25% four times in five, though small ones can be far off."}, "notes": ["The gradients are for atoms at rest. Vzz is the tensor's principal value of largest size. A coupling is the size of eQVzz/h, for the isotope's tabulated quadrupole moment Q (Stone, IAEA, INDC(NDS)-0833, 2021, and for Bi arXiv:2503.19488). A site's number counts its element's sites in the structure's order. The gradients are calculated with harder PAW data than usual, which can change the gradients at elements other than Bi by about a tenth.", "Spin–orbit coupling is left out, which can move the gradients at and beside Bi and W. In our tests it moved some heavy elements' by next to nothing, and Bi's in Bi₂Se₃ by over half."], "caution": "Some of these results are doubtful; see the notes after them.", "structure": {"cell": {"a": 5.496, "b": 16.562, "c": 5.518}, "sites": [["Bi", "8b", 0.0246, 0.1733, 0], ["W", "4a", 0, 0, 0.463], ["O", "8b", 0.0774, 0.1071, 0.3889], ["O", "8b", 0.2341, 0.2494, 0.7131], ["O", "8b", 0.2434, 0.4795, 0.1703]], "relaxed_in": "r²SCAN", "starting_structure": "a calculated one from the Materials Project"}, "values": {"sites": {"Bi": {"Vzz_1e21_V_per_m2": -43.7, "asymmetry": 0.44, "Vzz_axis": "at 17° to its shortest bond (to O)", "isotope": "209Bi", "quadrupole_coupling_size_MHz": 445, "highest_NQR_line_MHz": 73.1}, "W": {"Vzz_1e21_V_per_m2": -38.0, "asymmetry": 0.35}, "O1": {"Vzz_1e21_V_per_m2": -2.48, "asymmetry": 0.83, "isotope": "17O", "quadrupole_coupling_size_MHz": 1.53, "highest_NQR_line_MHz": 0.417}, "O2": {"Vzz_1e21_V_per_m2": -3.83, "asymmetry": 0.94, "isotope": "17O", "quadrupole_coupling_size_MHz": 2.37, "highest_NQR_line_MHz": 0.633}, "O3": {"Vzz_1e21_V_per_m2": 2.98, "asymmetry": 0.72, "isotope": "17O", "quadrupole_coupling_size_MHz": 1.84, "highest_NQR_line_MHz": 0.51}}}, "ground_state": {"method": "r²SCAN", "program": "dft", "energy_above_hull_meV_per_atom": 0, "magnetic_order": "none"}, "notes_on_the_results": {"notes": ["By Löwdin's projections, Bi's p orbital along the axis of Vzz holds 0.61 electrons, and the two across it 0.50 each on average. These counts move charge from anions to cations, so they compare only between sites with like neighbours, and to about 0.03 electron. So small an imbalance says little about the gradient.", "Where the asymmetry is near 1, Vzz's sign and axis say little.", "The remaining notes are on the crystal's structure and ground state.", "Without spin–orbit coupling, a wide gap in r²SCAN of an oxide of Bi is typically within about 10% of the measured edge of absorption."]}, "run_times": {"this_property": ["r²SCAN single point with electric field gradients (18 atoms, 200 k-points, 800 eV cutoff): 99 s on 4 vCPUs (Intel Xeon).", "r²SCAN single point (18 atoms, 200 k-points): 41 s on 4 vCPUs (Intel Xeon).", "Together these used 9.3 vCPU-minutes."]}}